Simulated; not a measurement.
{"formula": "CsTl4Br5", "space_group": "Immm", "property": "spin–orbit splittings at the band edges", "method": {"name": "r²SCAN with spin–orbit coupling", "program": "dft", "known_error": "In our tests on 11 semiconductors with no atom heavier than tellurium, r²SCAN's split-off energies were typically 5% under the measured ones (in Carrier and Wei, arXiv:cond-mat/0403409), while its gaps are usually too narrow, and its spin splittings have had only one test against measurement (Sakano et al., arXiv:1205.3005)."}, "notes": ["The bands, and so the gap, were made self-consistent with spin–orbit coupling, with no atom moved.", "The crystal has an inversion, which with time reversal keeps every level twofold, so no band's spins are split.", "Coordinates of k are in the reciprocal axes of the conventional cell.", "The remaining notes are on the crystal's structure and ground state.", "Without spin–orbit coupling, the gap in r²SCAN+rVV10 of a halide of Tl or Pb is typically about 10% too narrow.", "With spin–orbit coupling a gap in r²SCAN+rVV10 is usually too narrow, so it needn't be nearer the real one than the gap without."], "structure": {"cell": {"a": 4.734, "b": 6.741, "c": 23.806}, "sites": [["Cs", "2a", 0, 0, 0], ["Tl", "4i", 0, 0, 0.206], ["Tl", "4i", 0, 0, 0.3989], ["Br", "2d", 0.5, 0, 0.5], ["Br", "4j", 0.5, 0, 0.1115], ["Br", "4j", 0.5, 0, 0.3045]], "relaxed_in": "r²SCAN+rVV10", "starting_structure": "a calculated one from the Alexandria database"}, "values": {"r²SCAN_gap_without_the_coupling_eV": 2.86, "r²SCAN_gap_with_the_coupling_eV": 2.59, "valence_top_at": "zone-boundary point k = (0.5, 0.5, 0.5)", "conduction_bottom_at": "near k = (0, 0.52, 0.02)", "valence_spin_splitting_meV": 0, "valence_spin_splitting_coefficient_α_eV_Å": 0, "conduction_spin_splitting_meV": 0, "conduction_spin_splitting_coefficient_α_eV_Å": 0}, "ground_state": {"method": "r²SCAN+rVV10", "program": "dft", "energy_above_hull_meV_per_atom": 44, "magnetic_order": "none"}, "notes_on_the_results": {"notes": ["Without the coupling, neither edge is a threefold level that lies clear of the other bands, so no split-off energy is given."]}, "run_times": {"this_property": ["r²SCAN single point, 2 runs (10 atoms): 9 s (25 k-points) and 18 s (120 k-points) on 4 vCPUs (Intel Xeon).", "r²SCAN single point with band energies (10 atoms, 25 k-points, bands at 59 k-points): 7 s on 16 vCPUs (Intel Xeon).", "r²SCAN single point with band energies, 2 runs (10 atoms, 25 k-points): 15 s (bands at 26 k-points) and 16 s (bands at 40 k-points) on 4 vCPUs (Intel Xeon).", "r²SCAN+SOC single point with band energies (10 atoms, 25 k-points, with a search for the band edges over many further k-points): 14 s on 16 vCPUs (Intel Xeon).", "Together these used 9.5 vCPU-minutes."]}}